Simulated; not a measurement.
{"formula": "Ca2PdAu3Ga4", "space_group": "P-4m2", "property": "Bader charges", "method": {"name": "r²SCAN, with Bader's analysis of the density", "program": "our DFT code", "known_error": "In our tests on over 100 crystals, our DFT code's and VASP's mean charges of an element differed by 0.01 e in the median, and by about 0.3 e at most, in perchlorates, where our DFT code's match a calculation with all the electrons."}, "notes": ["Sites are numbered by element in the order of the structure's list, and are given only where an element's atoms differ by 0.05 e or more.", "A Bader charge is not an oxidation state: in a salt it's usually smaller, and in an alloy it also counts how the atoms share the space.", "Our own script averages the atoms' charges, and gives any maximum of the density on a bond between two like atoms of a non-metal or metalloid to those atoms.", "Electrons between the atoms, as in an electride, count as an atom's unless the density has a maximum there.", "The values leave out spin–orbit coupling."], "structure": {"cell": {"a": 4.274, "c": 10.84}, "sites": [["Ca", "2g", 0, 0.5, 0.2488], ["Pd", "1a", 0, 0, 0], ["Au", "1b", 0.5, 0.5, 0], ["Au", "2g", 0, 0.5, 0.6398], ["Ga", "1c", 0.5, 0.5, 0.5], ["Ga", "1d", 0, 0, 0.5], ["Ga", "2g", 0, 0.5, 0.8725]], "relaxed_in": "r²SCAN", "starting_structure": "a calculated one from the Alexandria database"}, "values": {"mean_charges_e": {"Ca": 1.46, "Pd": -0.64, "Au": -1.2, "Ga": 0.33}, "charges_of_unlike_sites_e": {"Au1": -0.94, "Au2": -1.34, "Ga1": 0.36, "Ga2": 0.36, "Ga3": 0.31}, "mean_basin_volumes_Å3": {"Ca": 14.3, "Pd": 21.7, "Au": 27.2, "Ga": 16.5}}, "ground_state": {"method": "r²SCAN", "program": "our DFT code", "energy_above_hull_meV_per_atom": 13, "magnetic_order": "none"}, "run_times": {"this_property": ["Our DFT code, r²SCAN single point with Bader charges (10 atoms, 432 k-points): 45 s on 4 vCPUs (AMD EPYC)."]}}